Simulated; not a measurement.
{"material": "amorphous SiO₂/largely crystalline HfO₂ with an oxide layer of 75% Gd and 25% Mg", "family": "dipole layers between amorphous silica and largely crystalline hafnia", "design": {"dopant": "Gd", "codopant": "Mg", "share": 25}, "added_cations_1e14_per_cm2": {"Gd": 5.44, "Mg": 1.81}, "method": "Learned potentials made this structure. NEP89 quenched the two films, and PET-MAD relaxed them, and then, with every mass set to 25 u, melted the middle of the stack at 5000 K, held it at 3200 K for 4.5 ps, cooled it to 1400 K in 9 ps and then to 100 K, and relaxed it. r²SCAN in VASP at 420 eV (PAW, Γ point, dipole correction) then relaxed it for up to 12 steps, towards 0.12 eV/Å. Atoms tagged 0 stayed where the potentials put them, and those tagged 2 moved as one body. A threshold shift is the vacuum step of a blank, which is the same stack with a layer of HfO₂, less this stack's. The learned potential is poor for open 4f shells, so it melted Y in place of Gd, and only the DFT relaxation tells the two apart. There Gd is trivalent, with its 4f electrons held in the core, so their levels are left out of the gap. Our DFT code has no PAW file of Eu, Gd or Yb with 4f in the core, so VASP calculated these cells. The undoped ones are our DFT code's.", "check_against_measurements": "This method missed its check: for six elements, differences between mean shifts were 0.32 V off, where 0.25 was allowed and predicting no change gives 0.44. That supports a large change's direction, and not its size. The other quantities are unchecked. Measured with Gd alone, in other stacks: about −0.35 V from a cap of unknown dose, though +0.11 V without the gate's silicon overlayer (Caraveo-Frescas et al., Applied Physics Letters, 2012).", "limits": "There is no silicon channel, gate metal or fixed charge, and the layer was put at the interface by hand. The potentials have no explicit long-range electrostatics. PET-MAD's energies favour large dipoles more than r²SCAN's do, so it probably exaggerates differences between layers. The slab's free faces can set its gap. The melt's height is fixed by an assumed volume for each oxide, which the added thickness mostly repeats.", "note": "This is one small glass. Its step scatters from glass to glass by 0.6 to 1.2 V, depending on the layer, so only the mean of many is a prediction. A state's shares are of its weight inside VASP's PAW spheres, and another division would give other shares.", "zero_of_the_shifts": "The blank only adds HfO₂ to HfO₂, which should shift nothing, yet its vacuum step lies 0.26 ± 0.05 V from that of the stack with no layer, for an unknown cause. So the zero of these shifts is unsure by about that much, and those from the blank were mostly more negative than the measured ones.", "threshold_shift_of_all_cells_V": {"mean": -0.456, "standard_error": 0.075, "cells": 126, "mean_from_the_stack_with_no_layer": -0.186}, "r2SCAN": {"vacuum_step_hafnia_less_silica_eV": -1.985, "slab_gap_eV": 3.779, "highest_filled_state_shares": {"O": 0.96, "Si": 0.0, "Hf": 0.0, "Gd": 0.03, "Mg": 0.0}, "lowest_empty_state_shares": {"O": 0.19, "Si": 0.0, "Hf": 0.75, "Gd": 0.06, "Mg": 0.0}, "threshold_shift_V": 0.377, "largest_force_left_eV_per_angstrom": 0.093, "dopants": {"Gd": {"effective_coordination_number": 4.98, "oxygen_bond_angstrom": 2.274, "share_of_its_oxygens_on_Si": 0.46, "share_of_its_oxygens_on_Hf": 0.64}, "Mg": {"effective_coordination_number": 3.77, "oxygen_bond_angstrom": 1.941, "share_of_its_oxygens_on_Si": 0.67, "share_of_its_oxygens_on_Hf": 0.44}}, "Si_O_Si_bridges": 39, "oxygens_on_one_Si": 18, "O_O_bonds": 0}, "structure_from_the_learned_potentials": {"cell_angstrom": [10.5, 10.5, 29.0], "elements": "O O O Si O Si O Si O O O Si Si O Si O Si O O Si O O O Si Si O O O Si Si O Si O Si O Si O Si O Si O O Si O Si O O O O Si O O O O O O O O O O Si O Si O Si O O O O O Si O Hf Hf O Hf O O O O O O Hf O Hf Hf O Hf O Hf O O O O O Hf Hf Hf O O Hf O Hf O O O O Hf Hf O O O Hf O O O Hf O O Hf O O O Hf O O O O O O Hf O Hf O O O Hf O O Hf O O Hf O O O O O O Gd O O Mg Gd Gd Gd Gd Gd O O O O Mg", "tags": "1110100110100011111010010000001110010101011001001011010100111100100011102221121221221211112211121112121211212121221211222122212121112122121212211111111111111111111", "positions_angstrom": [[2.751, 5.754, 9.977], [5.635, 2.53, 13.164], [4.594, 0.562, 9.883], [3.048, 6.274, 8.492], [5.99, 6.046, 10.01], [3.704, 4.766, 6.026], [3.866, 1.414, 7.537], [3.454, 10.416, 10.888], [0.578, 7.583, 12.8], [5.513, 8.206, 5.412], [6.182, 7.91, 12.659], [8.765, 9.824, 6.344], [5.03, 0.634, 8.354], [2.208, 0.648, 5.588], [10.424, 10.183, 14.712], [4.428, 9.377, 11.694], [5.674, 7.336, 9.052], [7.14, 10.195, 11.856], [8.4, 1.619, 9.868], [8.962, 6.721, 6.536], [3.984, 4.052, 11.81], [8.94, 5.704, 7.815], [10.147, 10.12, 5.5], [2.612, 4.69, 11.133], [7.987, 1.631, 8.331], [7.657, 6.452, 5.565], [0.04, 3.918, 8.972], [5.44, 9.821, 7.462], [5.764, 9.775, 5.855], [8.961, 4.293, 8.612], [2.83, 0.907, 11.921], [6.013, 9.075, 11.508], [2.366, 9.733, 9.904], [3.611, 1.467, 5.936], [2.461, 5.691, 5.423], [5.367, 4.083, 12.73], [8.666, 0.412, 7.534], [10.237, 2.072, 13.022], [1.766, 6.825, 7.67], [0.929, 10.147, 9.228], [6.324, 6.992, 7.609], [8.13, 4.456, 9.95], [2.711, 9.752, 16.068], [6.371, 1.542, 8.404], [6.106, 6.777, 6.004], [10.481, 0.461, 13.249], [8.414, 3.063, 7.682], [5.112, 5.533, 5.6], [3.172, 7.294, 13.483], [1.471, 6.856, 6.061], [6.236, 8.572, 9.949], [10.283, 9.397, 10.069], [4.819, 0.511, 5.26], [4.05, 7.18, 19.076], [8.879, 8.308, 6.94], [8.277, 6.71, 11.354], [3.632, 4.993, 7.647], [3.628, 3.132, 5.614], [1.49, 5.874, 14.814], [10.126, 2.486, 11.443], [1.693, 6.607, 13.345], [5.276, 5.29, 13.774], [1.202, 9.896, 6.006], [1.726, 8.403, 5.527], [7.324, 5.559, 10.827], [1.096, 9.805, 7.611], [4.09, 7.516, 8.69], [7.354, 10.024, 5.528], [8.752, 2.372, 13.625], [0.79, 1.308, 9.315], [0.51, 2.71, 10.035], [10.402, 6.494, 5.794], [4.074, 9.409, 23.306], [9.331, 9.404, 23.318], [5.221, 0.656, 23.74], [7.684, 5.875, 19.609], [4.51, 2.229, 17.216], [0.294, 2.404, 21.922], [1.664, 7.587, 20.085], [5.546, 5.908, 21.921], [5.217, 4.159, 23.735], [6.468, 5.906, 17.979], [4.07, 5.906, 23.306], [8.077, 2.405, 21.735], [5.03, 7.184, 14.035], [1.412, 0.656, 22.204], [9.398, 0.712, 19.96], [2.626, 5.906, 19.584], [4.006, 4.171, 19.08], [0.216, 4.147, 18.176], [0.297, 9.406, 21.923], [8.072, 5.908, 21.735], [1.572, 0.744, 19.934], [1.493, 4.091, 20.039], [7.008, 4.078, 20.135], [1.406, 7.655, 22.2], [4.971, 1.923, 15.176], [5.376, 4.174, 17.436], [3.355, 8.226, 16.238], [2.78, 0.661, 23.679], [0.285, 0.618, 18.339], [10.474, 7.651, 23.733], [2.898, 2.471, 19.43], [5.216, 7.657, 23.737], [4.275, 5.733, 16.567], [6.835, 0.676, 20.032], [8.035, 0.657, 23.697], [5.12, 7.467, 17.398], [4.071, 2.406, 23.308], [2.072, 10.154, 17.536], [2.82, 5.903, 21.717], [7.227, 7.779, 20.019], [1.408, 4.154, 22.201], [2.825, 9.417, 21.718], [4.195, 0.939, 19.561], [5.552, 9.409, 21.927], [8.086, 2.287, 19.667], [9.541, 2.417, 18.252], [2.777, 4.158, 23.674], [9.328, 2.402, 23.318], [0.292, 5.903, 21.918], [9.408, 5.36, 18.999], [8.031, 7.657, 23.692], [6.662, 4.157, 22.217], [10.474, 4.153, 23.736], [6.266, 3.55, 15.756], [2.824, 2.404, 21.717], [1.671, 5.536, 17.759], [2.778, 7.658, 23.669], [1.627, 2.542, 17.814], [8.353, 9.518, 19.57], [6.916, 2.498, 18.042], [9.326, 5.902, 23.317], [7.382, 9.947, 17.877], [8.03, 4.156, 23.691], [8.081, 9.414, 21.736], [5.671, 0.73, 18.221], [10.478, 0.654, 23.738], [3.442, 3.039, 14.565], [6.666, 0.658, 22.221], [1.398, 9.628, 15.092], [5.551, 2.407, 21.928], [6.661, 7.658, 22.218], [0.978, 2.832, 13.669], [4.868, 9.396, 18.035], [9.954, 9.299, 18.431], [6.119, 7.914, 15.631], [3.829, 0.231, 15.448], [6.708, 4.367, 11.843], [3.064, 9.361, 19.458], [9.83, 0.609, 15.976], [1.908, 3.311, 10.67], [2.769, 2.505, 12.789], [7.67, 9.496, 15.778], [9.443, 8.515, 11.85], [7.496, 1.907, 11.727], [8.323, 2.546, 15.973], [1.637, 3.773, 15.453], [9.282, 9.07, 14.396], [6.721, 0.876, 15.602], [10.088, 3.974, 16.28], [1.788, 5.306, 12.345], [2.421, 6.573, 16.311]]}, "structure_after_r2SCAN": {"cell_angstrom": [10.5, 10.5, 29.0], "elements": "O O O Si O Si O Si O O O Si Si O Si O Si O O Si O O O Si Si O O O Si Si O Si O Si O Si O Si O Si O O Si O Si O O O O Si O O O O O O O O O O Si O Si O Si O O O O O Si O Hf Hf O Hf O O O O O O Hf O Hf Hf O Hf O Hf O O O O O Hf Hf Hf O O Hf O Hf O O O O Hf Hf O O O Hf O O O Hf O O Hf O O O Hf O O O O O O Hf O Hf O O O Hf O O Hf O O Hf O O O O O O Gd O O Mg Gd Gd Gd Gd Gd O O O O Mg", "tags": "1110100110100011111010010000001110010101011001001011010100111100100011102221121221221211112211121112121211212121221211222122212121112122121212211111111111111111111", "positions_angstrom": [[2.668, 5.775, 9.956], [5.561, 2.55, 13.106], [4.584, 0.542, 9.884], [3.048, 6.274, 8.492], [5.959, 6.03, 9.999], [3.704, 4.766, 6.026], [3.866, 1.414, 7.537], [3.43, 10.397, 10.882], [0.541, 7.602, 12.632], [5.513, 8.206, 5.412], [6.157, 7.914, 12.662], [8.765, 9.824, 6.344], [5.03, 0.634, 8.354], [2.208, 0.648, 5.588], [10.248, 10.222, 14.637], [4.373, 9.298, 11.645], [5.671, 7.327, 9.044], [7.051, 10.21, 11.845], [8.437, 1.588, 9.851], [8.962, 6.721, 6.536], [4.002, 4.063, 11.658], [8.94, 5.704, 7.815], [10.147, 10.12, 5.5], [2.603, 4.704, 11.101], [7.987, 1.631, 8.331], [7.657, 6.452, 5.565], [0.04, 3.918, 8.972], [5.44, 9.821, 7.462], [5.764, 9.775, 5.855], [8.961, 4.293, 8.612], [2.86, 0.886, 11.951], [5.969, 9.054, 11.49], [2.326, 9.738, 9.909], [3.611, 1.467, 5.936], [2.461, 5.691, 5.423], [5.299, 4.098, 12.665], [8.666, 0.412, 7.534], [10.106, 2.106, 12.987], [1.766, 6.825, 7.67], [0.907, 10.157, 9.209], [6.324, 6.992, 7.609], [8.098, 4.428, 9.937], [2.492, 9.887, 16.008], [6.371, 1.542, 8.404], [6.106, 6.777, 6.004], [10.291, 0.483, 13.163], [8.414, 3.063, 7.682], [5.112, 5.533, 5.6], [3.061, 7.374, 13.565], [1.471, 6.856, 6.061], [6.246, 8.558, 9.941], [10.226, 9.418, 9.996], [4.819, 0.511, 5.26], [3.795, 7.278, 19.011], [8.879, 8.308, 6.94], [8.244, 6.69, 11.324], [3.632, 4.993, 7.647], [3.628, 3.132, 5.614], [1.26, 5.96, 14.729], [10.074, 2.54, 11.422], [1.612, 6.652, 13.285], [5.163, 5.319, 13.683], [1.202, 9.896, 6.006], [1.726, 8.403, 5.527], [7.295, 5.537, 10.809], [1.096, 9.805, 7.611], [4.09, 7.516, 8.69], [7.354, 10.024, 5.528], [8.619, 2.425, 13.563], [0.79, 1.317, 9.32], [0.477, 2.713, 10.03], [10.402, 6.494, 5.794], [3.776, 9.56, 23.15], [9.033, 9.555, 23.162], [4.923, 0.807, 23.584], [7.397, 6.001, 19.473], [4.258, 2.364, 17.035], [-0.003, 2.555, 21.765], [1.372, 7.708, 19.947], [5.249, 6.059, 21.764], [4.919, 4.31, 23.579], [6.173, 6.003, 17.868], [3.772, 6.056, 23.149], [7.779, 2.555, 21.579], [4.936, 7.19, 13.977], [1.114, 0.807, 22.047], [9.111, 0.871, 19.808], [2.337, 6.029, 19.446], [3.7, 4.283, 18.925], [-0.054, 4.28, 18.01], [-0.0, 9.557, 21.766], [7.774, 6.059, 21.578], [1.279, 0.905, 19.811], [1.198, 4.24, 19.909], [6.71, 4.223, 20.004], [1.109, 7.806, 22.043], [4.789, 2.002, 15.041], [5.103, 4.285, 17.301], [3.066, 8.373, 16.355], [2.483, 0.812, 23.522], [-0.005, 0.76, 18.2], [10.176, 7.801, 23.577], [2.597, 2.604, 19.328], [4.919, 7.807, 23.58], [3.996, 5.845, 16.434], [6.557, 0.835, 19.901], [7.737, 0.807, 23.54], [4.838, 7.573, 17.341], [3.774, 2.556, 23.151], [1.801, 10.385, 17.418], [2.522, 6.054, 21.56], [6.959, 7.922, 19.846], [1.11, 4.305, 22.044], [2.528, 9.568, 21.562], [3.919, 1.11, 19.397], [5.254, 9.56, 21.77], [7.806, 2.442, 19.523], [9.258, 2.555, 18.092], [2.479, 4.308, 23.518], [9.031, 2.553, 23.161], [-0.006, 6.054, 21.761], [9.077, 5.426, 18.824], [7.734, 7.808, 23.535], [6.364, 4.308, 22.061], [10.176, 4.304, 23.579], [6.038, 3.663, 15.653], [2.526, 2.555, 21.561], [1.392, 5.684, 17.644], [2.48, 7.809, 23.512], [1.358, 2.693, 17.699], [8.078, 9.676, 19.431], [6.615, 2.644, 17.94], [9.028, 6.053, 23.16], [7.169, 10.175, 17.742], [7.733, 4.306, 23.535], [7.783, 9.565, 21.579], [5.406, 0.878, 18.09], [10.18, 0.804, 23.582], [3.332, 3.144, 14.363], [6.368, 0.808, 22.064], [1.234, 9.694, 14.984], [5.253, 2.557, 21.771], [6.364, 7.808, 22.062], [0.848, 2.792, 13.696], [4.693, 9.506, 17.98], [9.695, 9.431, 18.328], [5.864, 7.991, 15.595], [3.652, 0.315, 15.391], [6.684, 4.379, 11.844], [2.797, 9.485, 19.309], [9.662, 0.669, 15.887], [1.863, 3.311, 10.719], [2.57, 2.531, 12.67], [7.45, 9.567, 15.648], [9.351, 8.549, 11.768], [7.394, 1.922, 11.654], [8.116, 2.687, 15.854], [1.571, 3.859, 15.421], [9.147, 9.074, 14.34], [6.516, 0.975, 15.453], [9.912, 4.092, 16.126], [1.853, 5.308, 12.368], [2.148, 6.732, 16.201]]}, "run_times": ["melt and quench of 2 cells with the learned potential PET-MAD, 64 runs (163 atoms): 2,871 to 4,697 s each on 4 vCPUs (AMD EPYC).", "r²SCAN relaxation in VASP, 126 runs (163 atoms): 988 to 4,144 s each on 16 vCPUs (AMD EPYC, Intel Xeon).", "HSE06 single point in VASP, 4 runs (163 atoms): 1,244 to 1,640 s each on 16 vCPUs (AMD EPYC, Intel Xeon)."]}